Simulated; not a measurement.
{"formula": "RbBa2NpS5", "space_group": "Immm", "property": "refractive index and optical absorption", "method": {"name": "r²SCAN+rVV10 by independent particles, moved to HSE06's gap, without excitons, local fields, phonons or spin–orbit coupling", "program": "dft", "known_error": "In our test on PbTe, whose gap spin–orbit coupling nearly closes, this method falsely made it a solar cell of 28% efficiency."}, "notes": ["Spin–orbit coupling, which is left out, splits a partly filled f shell, and may change the gap and this spectrum markedly.", "The onsets share the error of HSE06's gap. We have no test on such magnets, and in our tests on four magnetic dioxides of actinides HSE06 missed the measured gap by 0.3 eV on average.", "The remaining notes are on the crystal's structure and ground state.", "A partly filled 5f shell has several states in r²SCAN, and a calculation can end in one that is up to 0.1 eV per atom above the lowest, with another gap and another ranking of the magnetic orders.", "The ground state's moments on neptunium are the spins alone, without the orbital moments that spin–orbit coupling brings. The real moments on neptunium, and their order, may be quite different, or they may vanish.", "r²SCAN puts the filled 5f levels of neptunium too high and the empty ones too low, so the real gap may be much wider than r²SCAN's.", "The ground state's two gaps alone don't show whether spin–orbit coupling has inverted the bands.", "With spin–orbit coupling a gap in r²SCAN+rVV10 is usually too narrow, unless the bands are inverted, so it needn't be nearer the real one than the gap without.", "r²SCAN+rVV10 can choose the wrong magnetic order, or give one to a crystal that really has none."], "caution": "Some of these results are doubtful; see the notes after them.", "values": {"refractive_index_at_long_wavelengths": 2.33, "electronic_permittivity": 5.44, "refractive_index_at_589_nm": 2.6, "refractive_index_at_589_nm_by_polarisation": {"along a": 2.36, "along b": 2.87, "along c": 2.57}, "birefringence_at_long_wavelengths": 0.128, "birefringence_at_589_nm": 0.51, "abbe_number": null, "onset_of_direct_absorption_at_1_per_μm_eV": 1.68, "onset_above_band_gap_eV": 0.24, "onset_of_direct_absorption_at_10_per_μm_eV": 2.21, "direct_absorption_at_589_nm_per_μm": 9.1, "efficiency_of_an_ideal_solar_cell_0.5_μm_thick_by_direct_absorption_percent": 25.3}, "structure": {"cell": {"a": 5.138, "b": 7.515, "c": 14.756}, "sites": [["Rb", "2a", 0, 0, 0], ["Ba", "4j", 0.5, 0, 0.2892], ["Np", "2c", 0.5, 0.5, 0], ["S", "2d", 0.5, 0, 0.5], ["S", "8l", 0, 0.2331, 0.3698]], "relaxed_in": "r²SCAN+rVV10", "starting_structure": "a calculated one from the Alexandria database"}, "ground_state": {"method": "r²SCAN+rVV10", "program": "dft", "energy_above_hull_meV_per_atom": 81, "magnetic_order": "antiferromagnetic", "kind_of_order_is_decided_in_this_method": false}, "notes_on_the_results": {"notes": ["Spin–orbit coupling takes much of r²SCAN+rVV10's gap, so this spectrum, which lacks it, may be far from the real one.", "Every transition is moved up by 0.76 eV, which makes the least direct gap 1.49 eV, as in HSE06. The band gap in HSE06 is 1.44 eV, and without phonons nothing is absorbed between the two.", "The transition across r²SCAN+rVV10's least direct gap is forbidden or nearly so: its Kane energy 2|p|²/m is under 0.01 eV. The first transition at that point whose mean Kane energy is 1 eV or more lies 2.67 eV higher.", "Some polarisation reaches 1 per μm at 1.66 eV, and at 1.94 eV all of them do, a spread of 0.28 eV. By axis, it is first reached at 1.66 eV along a, 1.90 eV along b and 1.72 eV along c.", "Up to 8 eV, the mean ε₂, smoothed by 0.1 eV, has peaks of 2.1 at 2.2 eV, 3.0 at 3.7 eV, 4.9 at 4.3 eV and 5.0 at 5.8 eV.", "Light of 589 nm lies above the direct gap, so the index there is the real part of a complex one, which we haven't tested and which can change fast with the wavelength. The mean index doesn't rise from 656 nm to 486, where it is 2.70 and 2.52, so it has no Abbe number.", "Sunlight (AM1.5G) offers 31.2 mA/cm² above the band gap of 1.44 eV, of which a film 500 nm thick on a mirror, with no reflection at its front, absorbs 24.2 by direct transitions. With only the radiative loss of a perfect absorber with that gap, a film's efficiency would be 25.3%. That is as uncertain as the absorption near the edge.", "The shift exceeds the gap that it corrects, so the strength of the absorption near the edge is uncertain. Where that absorption is strong, the index is uncertain too, even at long wavelengths. In a magnet one shift for all transitions is crude, and those within an ion's own shell, which colour many such crystals, are missing. With Np, spin–orbit coupling could lower the edge by anything from almost nothing to about 1.2 eV, and no value from this spectrum is corrected for that. If p, d or f levels of Np form a band edge, spin–orbit coupling mixes them, which can brighten a weak or forbidden transition, though not one that parity forbids, and can shrink the spread between polarisations. r²SCAN+rVV10 misplaces the f levels of Np, so the transitions from or to them are unreliable.", "The order of its spins splits polarisations that the given structure makes alike, so the spread of the onsets is unsure, and the birefringence may owe something to that order.", "The remaining notes are on the crystal's structure and ground state.", "The magnetic order is undecided, since the lowest states are too close to rank with confidence."]}, "run_times": {"this_property": ["HSE06 single point with band energies, 2 runs (18 atoms, 25 k-points, bands at 6 k-points, spin-polarised): 13 to 15 min each on 32 vCPUs (Intel Xeon).", "PBEsol+U single point, 2 runs (18 atoms, 5 k-points, spin-polarised): 8 to 49 s each on 4 vCPUs (AMD EPYC).", "PBEsol+U search for the lowest filling of the orbitals (18 atoms, 5 k-points, spin-polarised, light settings): 59 s on 4 vCPUs (AMD EPYC).", "r²SCAN+rVV10 single point with independent-particle optics, 2 runs (18 atoms, 128 k-points, spin-polarised): 68 s (1 k-point for the optics, 74 empty bands) and 69 min (143 empty bands, k·p interpolation between the k-points) on 16 vCPUs (AMD EPYC).", "Together these used 33 vCPU-hours."]}}